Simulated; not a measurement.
{"formula": "Ba11Ta6S26", "space_group": "P1", "property": "spin–orbit splittings at the band edges", "method": {"name": "r²SCAN with spin–orbit coupling", "program": "dft", "known_error": "In our tests on 11 semiconductors with no atom heavier than tellurium, r²SCAN's split-off energies were typically 5% under the measured ones (in Carrier and Wei, arXiv:cond-mat/0403409), while its gaps are usually too narrow, and its spin splittings have had only one test against measurement (Sakano et al., arXiv:1205.3005)."}, "notes": ["The bands, and so the gap, were made self-consistent with spin–orbit coupling, with no atom moved."], "caution": "The crystal's structure or ground state is in some doubt; see the notes after the results.", "values": {"r²SCAN_gap_without_the_coupling_eV": 0.94, "r²SCAN_gap_with_the_coupling_eV": 0.93, "valence_top_at": "Γ", "conduction_bottom_at": "Γ", "valence_spin_splitting_meV": 0, "valence_spin_splitting_coefficient_α_eV_Å": 0.05, "conduction_spin_splitting_meV": 0, "conduction_spin_splitting_coefficient_α_eV_Å": 0.15}, "structure": {"cell": {"a": 6.818, "b": 11.957, "c": 14.45, "alpha": 82.44, "beta": 75.27, "gamma": 89.51}, "sites": [["Ba", "1a", 0, 0, 0], ["Ba", "1a", 0.0263, 0.3629, 0.7895], ["Ba", "1a", 0.111, 0.727, 0.6099], ["Ba", "1a", 0.2098, 0.431, 0.3925], ["Ba", "1a", 0.3088, 0.7902, 0.2045], ["Ba", "1a", 0.4096, 0.4593, 0.0031], ["Ba", "1a", 0.517, 0.8558, 0.7872], ["Ba", "1a", 0.6229, 0.2204, 0.6118], ["Ba", "1a", 0.7152, 0.9278, 0.3987], ["Ba", "1a", 0.8118, 0.2995, 0.2076], ["Ba", "1a", 0.925, 0.6568, 0.9927], ["Ta", "1a", 0.0559, 0.0342, 0.7307], ["Ta", "1a", 0.1648, 0.0877, 0.4936], ["Ta", "1a", 0.2886, 0.1099, 0.2537], ["Ta", "1a", 0.5615, 0.5311, 0.7287], ["Ta", "1a", 0.6457, 0.5835, 0.4961], ["Ta", "1a", 0.7832, 0.6189, 0.2632], ["S", "1a", -0.0072, 0.8558, 0.8169], ["S", "1a", 0.0134, 0.056, 0.2015], ["S", "1a", 0.0757, 0.5513, 0.178], ["S", "1a", 0.1413, 0.2244, 0.602], ["S", "1a", 0.2186, 0.9393, 0.3829], ["S", "1a", 0.2591, 0.6093, 0.8022], ["S", "1a", 0.2989, 0.0964, 0.8019], ["S", "1a", 0.3142, 0.7951, 0.9966], ["S", "1a", 0.3033, 0.3029, 0.2013], ["S", "1a", 0.3591, 0.9704, 0.5957], ["S", "1a", 0.3614, 0.4805, 0.6018], ["S", "1a", 0.4676, 0.1686, 0.3806], ["S", "1a", 0.4563, 0.6836, 0.3976], ["S", "1a", 0.5068, 0.3509, 0.8088], ["S", "1a", 0.5601, 0.5512, 0.1848], ["S", "1a", 0.5497, 0.0507, 0.1448], ["S", "1a", 0.6262, 0.7233, 0.6022], ["S", "1a", 0.7101, 0.4376, 0.3888], ["S", "1a", 0.7551, 0.6042, 0.816], ["S", "1a", 0.7836, 0.119, 0.8186], ["S", "1a", 0.8062, 0.8035, 0.1854], ["S", "1a", 0.8562, 0.4754, 0.5982], ["S", "1a", 0.8727, 0.9802, 0.6061], ["S", "1a", 0.9357, 0.3933, 0.9979], ["S", "1a", 0.9588, 0.6763, 0.389], ["S", "1a", 0.9509, 0.1826, 0.4073]], "relaxed_in": "r²SCAN+rVV10", "starting_structure": "a calculated one from the Materials Project"}, "ground_state": {"method": "r²SCAN+rVV10", "program": "dft", "energy_above_hull_meV_per_atom": 22, "magnetic_order": "none"}, "notes_on_the_results": {"notes": ["Without the coupling, neither edge is a threefold level that lies clear of the other bands, so no split-off energy is given.", "Spins at the valence edge: the band's two branches lie within 1 meV of each other. Near Γ they part by 2αk, with a linear coefficient α of 0.05 eV Å roughly along [1 3 0], under 0.05 roughly along [3 0 1], and next to nothing at right angles to both. The spins keep mostly to one axis, along [0 1 −2]. Their component along it makes up 91% of their squared length, with each direction of k weighted by its splitting squared. Rashba's pattern makes up 33% of the spins' squared length, with the same weights.", "Spins at the conduction edge: the band's two branches lie within 1 meV of each other. Near Γ they part by 2αk, with a linear coefficient α of 0.15 eV Å roughly along [1 3 0], 0.10 roughly along [3 0 1], and next to nothing at right angles to both. The spins turn the opposite way to k as k goes round the point, in Dresselhaus's pattern. Their component along any one axis makes up at most 70% of their squared length, with each direction of k weighted by its splitting squared. Rashba's pattern makes up 4% of the spins' squared length, with the same weights.", "The remaining notes are on the crystal's structure and ground state.", "The crystal's relaxation moved far from the starting structure.", "At its size, the gap in r²SCAN+rVV10 is typically 20 to 40% too narrow, by our tests, and can be under half the real one."]}, "run_times": {"this_property": ["r²SCAN single point, 2 runs (43 atoms): 27 s (12 k-points) and 98 s (48 k-points) on 16 vCPUs (Intel Xeon).", "r²SCAN single point with band energies, 2 runs (43 atoms, 24 k-points): 41 s (bands at 7 k-points) and 2.9 min (bands at 103 k-points) on 16 vCPUs (Intel Xeon).", "r²SCAN+SOC single point with band energies (43 atoms, 16 k-points, with a search for the band edges over many further k-points): 9.3 min on 16 vCPUs (Intel Xeon).", "Together these used 4.0 vCPU-hours."]}}